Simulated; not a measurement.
{"formula": "CdSeF6", "space_group": "R-3", "property": "effective masses", "method": {"name": "r²SCAN without spin–orbit coupling or phonons, as the bare bands' conductivity masses, averaged over each edge's carriers at 300 K", "program": "The DFT code and BoltzTraP2 26.3.1", "known_error": "In our tests against HSE06 with spin–orbit coupling, r²SCAN's mean masses were 8% off for the electrons of 12 semiconductors and 13% off for the holes of nine, which were mostly too light."}, "notes": ["A carrier's mass is the harmonic mean over directions.", "The distance to the next band is the least at one k-point, among the states within 0.1 eV of the edge.", "Coordinates of k are in the reciprocal axes of the conventional cell.", "The remaining notes are on the crystal's structure and ground state.", "The gap of a halide in r²SCAN is typically 25 to 35% too narrow, by our tests."], "values": {"electron_mass_mₑ": 1.1, "electron_masses_by_direction_mₑ": {"in the ab plane": 1.3, "along c": 0.82}, "electron_density_of_states_mass_mₑ": 2.5, "effective_density_of_conduction_states_at_300_K_per_cm3": 9.7e+19, "conduction_bottom_at": "zone-boundary point k = (0.5, 0, 0.5)", "distance_to_the_next_conduction_band_eV": 1.19, "hole_mass_mₑ": 1.9, "hole_masses_by_direction_mₑ": {"in the ab plane": 2.2, "along c": 1.6}, "hole_density_of_states_mass_mₑ": 4.9, "effective_density_of_valence_states_at_300_K_per_cm3": 2.7e+20, "valence_top_at": "zone-boundary point k = (0, 0.5, 1)", "distance_to_the_next_valence_band_eV": 2.08}, "structure": {"cell": {"a": 5.236, "c": 14.673}, "sites": [["Cd", "3a", 0, 0, 0], ["Se", "3b", 0, 0, 0.5], ["F", "18f", 0.008, 0.3051, 0.5771]], "relaxed_in": "r²SCAN", "starting_structure": "a calculated one from the Alexandria database"}, "ground_state": {"method": "r²SCAN", "program": "dft", "energy_above_hull_meV_per_atom": 121, "magnetic_order": "none"}, "run_times": {"this_property": ["r²SCAN single point with band energies (8 atoms, 98 k-points, bands at 78 k-points): 17 s on 4 vCPUs (Intel Xeon).", "r²SCAN single point with band energies, 4 runs (8 atoms, 98 k-points): from 4 s (bands at 301 k-points) to 21 s (bands at 320 k-points) on 16 vCPUs, summing to 46 s.", "BoltzTraP2, band interpolation and Boltzmann transport (8 atoms, 2 bands, 602 irreducible k-points): 7 s on 4 vCPUs (AMD EPYC).", "Together these used 14 vCPU-minutes."]}}